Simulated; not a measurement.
{"formula": "NdB3O6", "space_group": "C2/c", "property": "point defect", "of": {"defect": "Mg on Nd's site"}, "method": {"name": "HSE06 supercell at one k-point, with the atoms held where r²SCAN left them after a search in PBEsol, and corrected for its size", "program": "VASP 6.6.1, with our DFT code for the band gap and the permittivities, and pydefect 0.10.1 for the correction", "known_error": "Only two deep acceptors' levels were checked, which were 0.06 and 0.13 eV deeper than measured; it binds localised holes less deeply than our study in r²SCAN, by up to 2 eV in the widest gaps."}, "notes": ["Charges from +1 to −1 were calculated, in a supercell of 80 atoms whose images lie 9.8 Å apart. There, at one mean-value k-point, away from Γ, VASP relaxed nine defect structures with PBEsol, and then, with r²SCAN, the best at each charge that the defect held. A relaxation stops, often at its first step in the second functional, once it is predicted to gain under 4 meV more in the first or 8 meV in the second, and that gain is counted. One that runs out of steps may have up to 50 meV left. The size correction (after Kumagai and Oba) uses a static permittivity of 7.7 to 8.6 by axis.", "Only the nearest neighbours are listed, so longer bonds may be left out.", "The remaining notes are on the crystal's structure and ground state.", "A real form can lie above another if it is made at high pressure or temperature. DFT can also misrank two forms, as r²SCAN puts rutile above anatase, and hcp Co above bcc.", "Nd is calculated as trivalent, with its 4f electrons held in the core, so their moment and levels are left out. Its PAW file is pslibrary's, regenerated with an added f projector that was set by agreement with VASP.", "The gap in r²SCAN is usually too narrow, but the 4f levels that are left out, above all Pr's and Tb's, can really lie inside a wide gap, and make the real one narrower still."], "caution": "Some of these results are doubtful; see the notes after them.", "structure": {"cell": {"a": 9.8, "b": 8.102, "c": 6.37, "beta": 126.56}, "sites": [["Nd", "4e", 0, 0.1984, 0.25], ["B", "4e", 0, 0.7791, 0.25], ["B", "8f", 0.2254, 0.433, 0.0839], ["O", "8f", 0.1022, 0.3123, 0.9926], ["O", "8f", 0.1056, 0.1118, 0.712], ["O", "8f", 0.2006, 0.4121, 0.5009]], "relaxed_in": "r²SCAN", "starting_structure": "a measured one from the Crystallography Open Database"}, "values": {"host_band_gap_eV": 7.38, "stable_charges": [0, -1], "further_charges_may_be_stable": true, "transition_levels": [{"charges": "0/-1", "above_valence_band_eV": 0.86, "below_conduction_band_eV": 6.53}]}, "ground_state": {"method": "r²SCAN", "program": "our DFT code", "energy_above_hull_meV_per_atom": 11, "magnetic_order_without_4f_moments": "none"}, "notes_on_the_results": {"notes": ["VASP then ran HSE06 on two of the defect's structures and on the perfect cell, with the atoms held. Those are the states that were stable in r²SCAN or might become so, and the hybrid hasn't tested any other charge. The valence-band top is the perfect cell's highest level, moved by r²SCAN's step from its k-point to the true top, and the gap of 7.4 eV is HSE06's by our DFT code. The 4f electrons of Nd are held in the core, so any band edge, level or trapping that they would bring is left out.", "As the Fermi level rises through the gap, the defect's charge goes from 0 to −1. (0/−1) lies 0.86 eV above the valence-band top and 6.53 eV below the conduction-band bottom. No positive state was found to be stable in the gap (but no starting structure put a second hole into the first one's distortion).", "Counting from the valence-band top, the study from r²SCAN's energies, in the same gap, has (0/−1) at 1.71 eV. That study's energy at a charge of 0 isn't plain r²SCAN's, whose self-interaction tends to spread a carrier. The trapped hole's energy is taken from its orbital, as calculated in the same structure without that carrier.", "At a charge of −1, it has 6 O at 2.00 to 2.67 Å, where Nd had 10 O at 2.38 to 2.78 Å (of which 4 O are now 2.80 to 3.40 Å away), and lies 0.5 Å off the site. At a charge of 0, with one unpaired electron and 73% of the atoms' spin on one O, it has 5 O at 1.94 to 2.46 Å, where Nd had 10 O at 2.38 to 2.78 Å (of which 5 O are now 2.77 to 3.35 Å away), and lies 0.7 Å off the site.", "With self-interaction taken out, the study in r²SCAN traps a hole 1.71 eV from the valence-band top, at a charge of 0. Methods can differ by half an eV or more on such a carrier, even on one structure.", "HSE06 often makes so wide a gap too narrow, by a few tenths of an eV or, in the widest, by over 2 eV, so levels may lie further from one edge or both than is given, and one just inside the true gap may be missed.", "The remaining notes are on the crystal's structure and ground state.", "The crystal lies 11 meV per atom above another structure of this formula, one from the Materials Project in space group Pnma."]}, "run_times": {"this_property": ["Our DFT code, r²SCAN single point (20 atoms, 48 k-points): 6 s on 4 vCPUs (AMD EPYC).", "Our DFT code, HSE06 single point with band energies (20 atoms, 3×3×3 k-mesh, bands at 5 k-points): 58 s on 16 vCPUs (AMD EPYC).", "Our DFT code, r²SCAN single point with band energies (20 atoms, 100 k-points, bands at 4 k-points): 16 s on 4 vCPUs (AMD EPYC).", "Our DFT code, r²SCAN DFPT Γ-point phonons, permittivity and Born charges with their ground state (20 atoms, 48 k-points): 4.6 min on 16 vCPUs (AMD EPYC).", "pydefect, finite-size charge corrections, 17 runs: 1 to 4 s each on 4 vCPUs, summing to 42 s.", "Its runs, timed or not, include those on the perfect crystal, and the semilocal search for the defect's structures."]}}